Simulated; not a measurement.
{"formula": "C4H10CdCl4F6N2", "space_group": "C2/c", "property": "large polarons", "method": {"name": "r²SCAN+rVV10, by Fröhlich's model and Feynman's solution of it, from the band masses, the Born charges and the vibrations at Γ, with the response to a field in r²SCAN", "program": "dft", "known_error": "In our tests on six simple semiconductors and halides, the electrons' coupling lay within 20% of the value that follows from measurements in five (listed by Devreese, arXiv:cond-mat/0004497) and was half of it in CuCl (whose measured phonon we took from memory), and holes, edges of d or f bands and compounds of Pb, Bi or Po weren't tested."}, "notes": ["Masses are in electron masses, at the polar phonons' energy from each band edge, and α is the Fröhlich coupling. The model leaves out short-range forces, which can trap a carrier whatever its α.", "The remaining notes are on the crystal's structure and ground state.", "The gap in r²SCAN+rVV10 is typically 20 to 30% too narrow, by our tests."], "caution": "Some of these results are doubtful; see the notes after them.", "structure": {"cell": {"a": 24.535, "b": 7.187, "c": 7.309, "beta": 87.7}, "sites": [["N", "8f", 0.1491, 0.2249, 0.4721], ["H", "8f", 0.094, 0.2208, 0.7002], ["H", "8f", 0.103, 0.4422, 0.5934], ["H", "8f", 0.1506, 0.2569, 0.3338], ["H", "8f", 0.1519, 0.0807, 0.482], ["H", "8f", 0.1831, 0.2826, 0.5305], ["Cd", "4c", 0.25, 0.25, 0], ["C", "8f", 0.05, 0.2609, 0.4556], ["C", "8f", 0.0991, 0.2933, 0.5697], ["Cl", "8f", 0.1459, 0.2088, 0.0286], ["Cl", "8f", 0.2374, 0.442, 0.6951], ["F", "8f", 0.004, 0.2997, 0.5518], ["F", "8f", 0.0471, 0.0843, 0.3962], ["F", "8f", 0.0521, 0.3708, 0.3061]], "relaxed_in": "r²SCAN+rVV10", "starting_structure": "a measured one from the Crystallography Open Database"}, "values": {"electron_frohlich_coupling": null, "electron_polaron_binding_meV": null, "electron_polaron_mass_m_e": null, "hole_frohlich_coupling": null, "hole_polaron_binding_meV": null, "hole_polaron_mass_m_e": null, "mean_longitudinal_polar_phonon_meV": null}, "ground_state": {"method": "r²SCAN+rVV10", "program": "dft", "energy_above_hull_meV_per_atom": 91, "magnetic_order": "none"}, "notes_on_the_results": {"notes": ["A polar vibration is so soft that the coupling depends on small errors in the forces. The lowest polar one lies at 17 cm⁻¹, and its kinetic energy is 85% F and 10% C. Adding (2.5 meV)² to the square of each vibration's energy changes the coupling by more than our limit of 8%.", "ε∞ is 2.49 and ε₀ is too large to be sure of, and 1/ε∞ − 1/ε₀, as a mean over directions, is 0.214. The longitudinal polar modes that screen most lie between 8 and 139 meV. One mean stands for them only roughly. Of all this, only ε∞ counts as a value.", "Electrons, at Γ: the conductivity mass is 0.68, and α uses ⟨√m⟩² = 1.1. Summed over the polar modes, α is 5.72, and with a mean phonon of 26 meV the length √(ħ/2mω) is 11.7 Å. The polaron is bound by 166 meV, and its mass is 5.2. By direction and band, the masses run from about 0.56 to 14 or more, so one mass stands for them only roughly. The polaron's binding and mass are unsure, since so strongly coupled a carrier may well trap itself and hop, which a large polaron's model doesn't describe. None of these numbers for the electrons counts as a value, since they rest on that soft vibration, and since their band is so far from a parabola that the fitted conductivity mass may be far too light.", "Holes, at Γ: the conductivity mass is 2.5, and α uses ⟨√m⟩² = 7.2, over 2 bands. Summed over the polar modes, α is 14.87, and with a mean phonon of 26 meV the length √(ħ/2mω) is 4.5 Å. The polaron is bound by 694 meV, and its mass is 4400. With the band's anisotropy, the coupling is taken to add to the polaron's mass as α = 17.91 would in a round band. The bands' mixing, which is left out, would make the polaron heavier. By direction and band, the masses run from about 0.70 to 69 or more, so one mass stands for them only roughly. The polaron's binding and mass are unsure, since so strongly coupled a carrier may well trap itself and hop, which a large polaron's model doesn't describe. None of these numbers for the holes counts as a value, since they rest on that soft vibration.", "The lowest vibration at Γ, at 17 cm⁻¹, is too near zero to tell whether the crystal would distort.", "The remaining notes are on the crystal's structure and ground state.", "Its volume ends 7% smaller than in the measured structure from which it began. The calculation leaves out thermal and zero-point expansion."]}, "run_times": {"this_property": ["r²SCAN+rVV10 finite-difference Γ-point phonons with their ground state (54 atoms, 25 k-points): 10 min on 16 vCPUs (AMD EPYC).", "r²SCAN DFPT permittivity and Born charges with their ground state (54 atoms, 25 k-points, further k-points of its own for the field's response): 24 s on 16 vCPUs (AMD EPYC).", "r²SCAN+rVV10 single point with band energies (54 atoms, 25 k-points, bands at 105 k-points): 31 s on 16 vCPUs (AMD EPYC).", "Together these used 2.9 vCPU-hours."]}}